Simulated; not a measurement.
{"formula": "Na2CeNp2S6", "space_group": "C2/m", "property": "magnetic ordering temperature, exchange couplings and magnons", "method": {"name": "r²SCAN+rVV10 fit to collinear orders' energies, with a classical Monte Carlo", "program": "The DFT code and UppASD 6.0.2", "known_error": "Our tests had too few crystals with such spins to give its error."}, "notes": ["These values belong to the calculated collinear order, which may well not be the real one, and another order would have others.", "The Curie–Weiss temperature is much rougher than an ordering temperature, and can have the wrong sign where couplings compete.", "The remaining notes are on the crystal's structure and ground state.", "r²SCAN leaves the 4f electron of trivalent Ce at the Fermi level, which can make an insulator a metal. A partly filled 4f shell has several states in r²SCAN, and a calculation can end in one that is up to 0.1 eV per atom above the lowest.", "A partly filled 5f shell has several states in r²SCAN, and a calculation can end in one that is up to 0.1 eV per atom above the lowest, with another gap and another ranking of the magnetic orders.", "The ground state's moments on neptunium are the spins alone, without the orbital moments that spin–orbit coupling brings. The real moments on neptunium, and their order, may be quite different, or they may vanish.", "r²SCAN puts the filled 5f levels of neptunium too high and the empty ones too low, so the real gap may be much wider than r²SCAN's.", "With spin–orbit coupling a gap in r²SCAN+rVV10 is usually too narrow, so it needn't be nearer the real one than the gap without.", "r²SCAN+rVV10 can choose the wrong magnetic order, or give one to a crystal that really has none."], "caution": "Some of these results are doubtful; see the notes after them.", "structure": {"cell": {"a": 7.051, "b": 12.204, "c": 6.902, "beta": 109.78}, "sites": [["Na", "4g", 0, 0.1679, 0], ["Ce", "2c", 0, 0, 0.5], ["Np", "4h", 0, 0.3353, 0.5], ["S", "4i", 0.2525, 0, 0.2703], ["S", "8j", 0.2396, 0.1693, 0.7267]], "relaxed_in": "r²SCAN+rVV10", "starting_structure": "a calculated one from the Alexandria database"}, "values": {"curie_temperature_K": null}, "ground_state": {"method": "r²SCAN+rVV10", "program": "dft", "energy_above_hull_meV_per_atom": 56, "magnetic_order": "ferromagnetic", "kind_of_order_is_decided_in_this_method": false}, "notes_on_the_results": {"notes": ["The fit is too poor for any of the figures below to be given as a value. Such a misfit comes from couplings of more than two spins, from orbitals that are filled differently in different orders, or from longer couplings than could be fitted.", "The couplings are from the energies of collinear orders, with the relaxed crystal held. 33 runs were made, in cells of up to 22 atoms, of which 5 are left out, for moments that changed their sizes or directions. The k-meshes have 32 to 80 points.", "They are fitted to E = −Σ J e·e over pairs of unit vectors, so a positive J favours parallel spins. There are 7 couplings, out to 6.9 Å, which take in those of longer bonds. Of the couplings, 4 are too small to tell from none, and taken as none. The fit misses the energies by 8.3 meV per spin, where those energies span 91 meV per spin. The spins are Ce 0.7 and Np 3.7 μB, by the orders' net moments. Spin–orbit coupling is left out, and the functional describes the f moments of Ce and Np badly, so what follows may be far from the truth.", "The chief couplings in meV, each with the first atom's number of such neighbours: Np–Np +34.2 (1 at 4.02 Å), +22.4 (2 at 4.09 Å); Ce–Np +17.4 (4 at 4.06 Å).", "All of one atom's couplings add up to: Ce +69.8, Np +114 meV.", "In the model this order is stable against every small turn, so no spiral, canting or other order lies lower.", "In a classical Monte Carlo (UppASD) it orders at 170 K, against 397 K in mean field. In one direction its order has next to no stiffness, since its layers or chains are hardly coupled or since couplings cancel, and a lone layer or chain of such spins never quite orders. So the Monte Carlo's figure is only an estimate: the temperature at which the order spreads across the finite sample that was simulated, or across one of its layers. Whether and where the real crystal orders would depend on its anisotropy and on quantum fluctuations, which are left out. The Curie–Weiss temperature is +349 K for these classical spins.", "Magnons, by UppASD's linear spin-wave theory without anisotropy: their band is 230 meV wide, and some spins twist almost freely, at least in one direction, so no stiffness is given for the long waves.", "With the same couplings, quantum spins that all had one S would have mean-field and Curie–Weiss temperatures (S + 1)/S times as large as these classical ones. But the model's moments differ in size, and if the real spins do too, no such factor holds.", "The remaining notes are on the crystal's structure and ground state.", "The magnetic order is undecided, since the lowest states are too close to rank with confidence."]}, "run_times": {"this_property": ["r²SCAN+rVV10 single point, 33 runs (spin-polarised): from 88 s (11 atoms, 80 k-points) to 37 min (22 atoms, 32 k-points) on 16 vCPUs (Intel Xeon), summing to 5.4 h.", "r²SCAN+rVV10 single point, with its SCF unconverged, 3 runs (22 atoms, 32 k-points, spin-polarised): 5.4 to 27 min each on 16 vCPUs (Intel Xeon), summing to 51 min.", "UppASD, classical Heisenberg Monte Carlo temperature scan with the model's ground state and spin waves (3 spins and 7 couplings per cell, supercells of some thousands of spins): 42 s on 16 vCPUs (Intel Xeon).", "Together these used 100 vCPU-hours."]}}